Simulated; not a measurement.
{"formula": "Mg3Hg2Se5", "space_group": "I-4m2", "property": "band gap under pressure", "method": {"name": "r²SCAN+rVV10, from cells of slightly less and more volume with the shape and atoms relaxed, at 0 K", "program": "dft", "known_error": "In our tests of r²SCAN on nine mostly stiff crystals without moments, the gap's dE/d ln V was on average 1.0 eV from the measured one and its dE/dP 7 meV per GPa, though a soft crystal's error per GPa can be many times that."}, "notes": ["The slopes leave out spin–orbit coupling, which can change them.", "The remaining notes are on the crystal's structure and ground state.", "Without spin–orbit coupling, a narrow gap in r²SCAN+rVV10 of a compound of Sb, Te, Hg or Tl can be too wide as well as too narrow."], "values": {"gap_slope_with_pressure_meV_per_GPa": 41.1, "gap_slope_with_log_volume_eV": -2.12, "least_direct_gap_slope_with_log_volume_eV": -2.12, "hydrostatic_bulk_modulus_GPa": 51.6}, "structure": {"cell": {"a": 4.263, "c": 29.93}, "sites": [["Mg", "2a", 0, 0, 0], ["Mg", "4e", 0, 0, 0.4035], ["Hg", "4e", 0, 0, 0.1972], ["Se", "2c", 0, 0.5, 0.25], ["Se", "4f", 0, 0.5, 0.0483], ["Se", "4f", 0, 0.5, 0.6441]], "relaxed_in": "r²SCAN+rVV10", "starting_structure": "a calculated one, made by putting other elements into a structure from the Materials Project or the Crystallography Open Database and relaxing it with the learned potential PET-OMat"}, "ground_state": {"method": "r²SCAN+rVV10", "program": "dft", "energy_above_hull_meV_per_atom": 32, "band_gap_eV": 0.98, "band_gap_with_spin_orbit_eV": 0.9, "magnetic_order": "none"}, "notes_on_the_results": {"notes": ["With 2% less and more volume (steps of 0.02 in ln V), and the shape and atoms relaxed, the pressure changes by +1.08 and −0.99 GPa, which is a bulk modulus of 51.6 GPa. Each 1% of volume changes a by 0.31% and c by 0.38%.", "The r²SCAN+rVV10 gap changes by +41 meV when squeezed and by −43 meV when stretched, so dE/d ln V is −2.12 eV and dE/dP is 41.1 meV per GPa.", "The gap stays direct, so the least direct gap has nearly the same slope."]}, "run_times": {"this_property": ["r²SCAN+rVV10 relaxation in a fixed cell, 7 runs (10 atoms, 144 k-points): from 10 s (1 step) to 43 s (2 steps) on 16 vCPUs (AMD EPYC), summing to 2.6 min.", "r²SCAN+rVV10 single point with band energies, 3 runs (10 atoms, bands at 34 k-points): from 29 s (49 k-points) to 50 s (100 k-points) on 4 vCPUs (AMD EPYC), summing to 1.8 min.", "Together these used 50 vCPU-minutes."]}}